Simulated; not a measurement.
{"formula": "Li2W2O7", "space_group": "P-1", "property": "large polarons", "method": {"name": "r²SCAN, by Fröhlich's model and Feynman's solution of it, from the band masses, the Born charges and the vibrations at Γ", "program": "dft", "known_error": "In our tests on six simple semiconductors and halides, the electrons' coupling lay within 20% of the value that follows from measurements in five (listed by Devreese, arXiv:cond-mat/0004497) and was half of it in CuCl (whose measured phonon we took from memory), and holes, edges of d or f bands and compounds of Pb, Bi or Po weren't tested."}, "notes": ["Spin–orbit coupling is left out. Where an edge is made of the levels of W, other than s levels, it can change that carrier's mass severalfold, and the other values change with the mass.", "Masses are in electron masses, at the polar phonons' energy from each band edge, and α is the Fröhlich coupling. The model leaves out short-range forces, which can trap a carrier whatever its α.", "Here k is in the reciprocal vectors of the cell that is given.", "The remaining notes are on the crystal's structure and ground state.", "In a wide-gap oxide of Ti, V, Nb, Ta, Mo or W, the gap in r²SCAN is typically 0 to 15% below the measured edge of absorption, by our tests."], "values": {"electron_frohlich_coupling": 5.88, "electron_polaron_binding_meV": null, "electron_polaron_mass_m_e": null, "hole_frohlich_coupling": 7.36, "hole_polaron_binding_meV": null, "hole_polaron_mass_m_e": null, "mean_longitudinal_polar_phonon_meV": 74}, "structure": {"cell": {"a": 5.06, "b": 7.05, "c": 8.33, "alpha": 69.66, "beta": 77.45, "gamma": 84.83}, "sites": [["Li", "2i", 0.1409, 0.5024, 0.2667], ["Li", "2i", 0.3094, 0.2393, 0.9046], ["W", "2i", 0.1873, 0.9508, 0.3354], ["W", "2i", 0.3017, 0.7465, 0.822], ["O", "2i", 0.0497, 0.1065, 0.1323], ["O", "2i", 0.0798, 0.7119, 0.3679], ["O", "2i", 0.1789, 0.5216, 0.8201], ["O", "2i", 0.1801, 0.9144, 0.5749], ["O", "2i", 0.353, 0.2523, 0.2999], ["O", "2i", 0.3554, 0.6868, 0.0362], ["O", "2i", 0.4608, 0.0622, 0.766]], "relaxed_in": "r²SCAN", "starting_structure": "a measured one from the Crystallography Open Database"}, "ground_state": {"method": "r²SCAN", "program": "dft", "energy_above_hull_meV_per_atom": 0, "magnetic_order": "none"}, "notes_on_the_results": {"notes": ["ε∞ is 3.48 and ε₀ is 9.34, and 1/ε∞ − 1/ε₀, as a mean over directions, is 0.178. The longitudinal polar modes that screen most lie between 43 and 118 meV.", "Electrons, at the zone-boundary point k = (0.5, 0.5, 0.5): the conductivity mass is 8.5, and α uses ⟨√m⟩² = 5.7. Summed over the polar modes, α is 5.88, and with a mean phonon of 74 meV the length √(ħ/2mω) is 3.0 Å. The polaron is bound by 484 meV, and its mass is 65. With the band's anisotropy, the coupling adds to the polaron's mass, to first order, as α = 6.60 would in a round band. By direction and band, the masses run from about 3.2 to 11 or more, so one mass stands for them only roughly. The polaron's binding and mass count as no value, since so strongly coupled a carrier may well trap itself and hop, which a large polaron's model doesn't describe. Many carriers would lie further from the edge than the band was followed, so the conductivity mass and the polaron's mass are rough.", "Holes, at the zone-boundary point k = (0.5, 0.5, 0): the conductivity mass is 9.1, and α uses ⟨√m⟩² = 9.0. Summed over the polar modes, α is 7.36, and with a mean phonon of 74 meV the length √(ħ/2mω) is 2.4 Å. The polaron is bound by 642 meV, and its mass is 290. With the band's anisotropy, the coupling adds to the polaron's mass, to first order, as α = 9.77 would in a round band. By direction and band, the masses run from about 2.7 to 35 or more, so one mass stands for them only roughly. The polaron's binding and mass count as no value, since so strongly coupled a carrier may well trap itself and hop, which a large polaron's model doesn't describe. Many carriers would lie further from the edge than the band was followed, so the conductivity mass and the polaron's mass are rough.", "Each band within 0.12 eV of an edge is calculated out to 0.4 Å⁻¹ from it, and interpolated smoothly between the calculated directions. The conductivity mass is from the carriers' mean squared speed in those bands, by Boltzmann's weights. Their kT is set to two fifths of the phonons' energy, so that a parabolic band's current would be carried at that energy.", "For the coupling and the range of masses, a band is taken as a parabola in each direction, which understates α and the polaron's mass where it flattens further out. Where it doesn't reach the phonons' energy, the parabola is fitted where it comes nearest to that, and is rough. In the coupling, a split-off band counts by its Boltzmann factor at 300 K, or is left out if it's over 0.04 eV away and flat in some direction. A polaron's mass is the conductivity mass times the factor that Feynman's whole solution gives for the ellipsoid that best fits its band."]}, "run_times": {"this_property": ["r²SCAN DFPT Γ-point phonons, permittivity and Born charges with their ground state (22 atoms, 45 k-points, further k-points of its own for the field's response): 6 s on one H100 GPU.", "r²SCAN single point with band energies, 5 runs (22 atoms, 45 k-points): from 6 s (bands at 15 k-points) to 18 s (bands at 189 k-points) on 16 vCPUs (Intel Xeon), summing to 55 s.", "Together these used 15 vCPU-minutes and 6 s of an H100."]}}